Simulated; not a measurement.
{"formula": "Y4RhCu3", "space_group": "Pmm2", "property": "orbital make-up of the electronic states", "method": {"name": "r²SCAN, with Löwdin's projections of the states", "program": "our DFT code", "known_error": "In our tests on 61 crystals, our DFT code and VASP agreed within 0.05 eV on a centre and 1 point on a share nine times in ten, but another choice of orbitals often changes a share by 10 to 60% of itself, and typically moves a centre by 0.1 eV, or by 0.3 for an early metal's d and 0.7 for a metal's p."}, "notes": ["Our DFT code projects the states on free atoms' orbitals, made orthogonal by Löwdin's method, and our own script averages over energy, so counts and shares are approximate.", "A shell's centre is the mean energy of the middle 80% of its filled states, over all its element's atoms, and its marks are the means around their 10% and 90% points. Its count includes its share of the bonds, so a formally empty shell has one too.", "Energies are from the Fermi level, and states are counted down to −12 eV, or −17 for Y 4d. A shell may have gaps between its marks, so its centre is a mean and needn't be a level. Weight in a distant band can pull a mark far out, and the centre too.", "Densities of states are of both spins, and are converged to about 5%, except beside narrow peaks and in dips. Those at the Fermi level are averaged over about 0.1 eV, so beside a steep edge they take in its tail.", "The rest of the states lies in shells that aren't named, such as most elements' outer s, or in no orbital, as between the atoms. Most metals' empty p shells aren't projected on, so their neighbours' counts and shares take in part of that weight.", "The d shell of Y is wide enough to take in part of the neighbours' states, so its weight in the filled states and at the Fermi level can be too high."], "values": {"filled_shells": {"Y 4d": {"electrons_per_atom": 2.1, "centre_eV": -1.96, "lower_mark_eV": -4.0, "upper_mark_eV": -0.2}, "Rh 4d": {"electrons_per_atom": 8.5, "centre_eV": -2.4, "lower_mark_eV": -3.6, "upper_mark_eV": -1.4}, "Cu 3d": {"electrons_per_atom": 9.7, "centre_eV": -3.35, "lower_mark_eV": -3.8, "upper_mark_eV": -2.6}}, "states_at_the_fermi_level_per_eV_per_atom": 0.61, "mean_states_per_eV_per_atom_in_ranges_from_the_fermi_level": {"−1.5 to 0 eV": 0.53, "−0.3 to 0 eV": 0.7, "0 to 0.3 eV": 0.7, "0 to 1.5 eV": 0.89}, "shares_at_the_fermi_level_percent": {"Y 4d": 68, "Cu 3d": 4, "Rh 4d": 4, "the rest": 24}, "states_at_the_fermi_level_per_eV_per_atom_of_its_element": {"Y 4d": 0.83, "Rh 4d": 0.2, "Cu 3d": 0.069}}, "structure": {"cell": {"a": 3.781, "b": 4.399, "c": 10.318}, "sites": [["Y", "1a", 0, 0, 0], ["Y", "1b", 0, 0.5, 0.2843], ["Y", "1c", 0.5, 0, 0.5104], ["Y", "1d", 0.5, 0.5, 0.7823], ["Rh", "1a", 0, 0, 0.7245], ["Cu", "1b", 0, 0.5, 0.5699], ["Cu", "1c", 0.5, 0, 0.214], ["Cu", "1d", 0.5, 0.5, 0.0755]], "relaxed_in": "r²SCAN", "starting_structure": "a calculated one from the Alexandria database"}, "ground_state": {"method": "r²SCAN", "program": "our DFT code", "energy_above_hull_meV_per_atom": 3, "magnetic_order": "none"}, "notes_on_the_results": {"notes": ["Within 1.5 eV of the Fermi level the density of states, per eV and atom and averaged over about 0.1 eV, is highest (1.25) at +0.75 eV. Within 1.5 eV of the Fermi level it is lowest (0.25) at −1.40 eV."]}, "run_times": {"this_property": ["Our DFT code, r²SCAN single point with density of states (8 atoms, 288 k-points, 1,785-point k-mesh for the density of states): 48 s on 16 vCPUs (AMD EPYC)."]}}